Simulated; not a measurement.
{"formula": "YNbSi", "space_group": "I4/mmm", "property": "magnetic ground state among collinear orders", "method": {"name": "r²SCAN", "program": "dft", "known_error": "On metals with no moment on V to Ni or in an f shell in our tests, it told rightly whether a magnet has a net moment or is an antiferromagnet in 4 of 7, gave moments to 7 of 18 that have no magnetic order, and made weak magnets' moments several times too large. Its competing phases and elements may have used any of our builds. Put on one zero, their energies agreed within 0.13 meV per atom in nine of ten, but about one magnetic run in fifty ended in another state."}, "notes": ["The moments are spins alone, and a site's is that within a sphere whose radius is about 0.4 of its atom's shortest bond.", "r²SCAN can give a metal moments that are too large, or that the real one lacks, and can choose the wrong order."], "caution": "Some of these results are doubtful; see the notes after them.", "values": {"magnetic_order": "antiferromagnetic", "kind_of_order_is_decided_in_this_method": true, "net_moment_μB_per_formula_unit": 0.0, "site_moments_μB": {"Y": [0.18, -0.18]}, "list_of_orders": [{"order": "the ground state's order (spins opposed in all of the Y–Y pairs at 5.53 Å)", "energy_meV_per_magnetic_atom": -17.4}, {"order": "parallel spins", "energy_meV_per_magnetic_atom": 0}, {"order": "no moments", "energy_meV_per_magnetic_atom": 49}]}, "structure": {"cell": {"a": 3.977, "c": 15.709}, "sites": [["Y", "4e", 0, 0, 0.176], ["Nb", "4c", 0, 0.5, 0], ["Si", "4e", 0, 0, 0.3782]], "relaxed_in": "r²SCAN", "starting_structure": "a calculated one from the Alexandria database"}, "ground_state": {"method": "r²SCAN", "program": "dft", "energy_above_hull_meV_per_atom": 39}, "notes_on_the_results": {"notes": ["By their coarse meshes of k-points, the list's energies can be several meV off.", "The crystal lies 39 meV per atom above another structure of this formula, one from OQMD in space group P4/nmm.", "Spins are parallel out to 3.98 Å, and opposed in all of the Y–Y pairs at 5.53 Å and in none at 5.62 Å. The spins form (001) layers 2.3 to 5.5 Å apart, two up and two down.", "This is the lowest state found from nine collinear starts. The list's distances and energies, per Y, are from rougher runs with fewer k-points, on the structure relaxed from parallel spins. With the full k-points, and relaxed only where that promised a gain, this state lies 13.9 meV per Y below parallel spins. Relaxing this order promised next to no gain, so its structure is the one to which the parallel start relaxed."]}}